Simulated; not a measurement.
{"formula": "BaRh6B4", "space_group": "P6/mmm", "property": "optical response and colour of a metal", "method": {"name": "r²SCAN", "program": "dft", "known_error": "In our tests on 21 metals, its reflectance near 633 nm missed the measured one by 4 percentage points in the median, but by 19 to 28 in copper, TiN and AuAl₂, and in an earlier test by 38 in VN."}, "notes": ["The spectrum is that of independent particles, without local fields or spin–orbit coupling. The free electrons' damping isn't calculated, but taken as 0.1 eV. The transitions between bands are smeared by 0.1 eV, and their lifetimes, which would smooth peaks and dips, are left out.", "A reflectance is a flat surface's at normal incidence, and the colour is that of its mirror reflection in daylight. They and ε are means over polarisations. The film is free-standing and has that mean ε, and the sunlight is AM1.5G. The sphere is far smaller than the wavelength, and a value for a range is a mean over photon energy.", "The lowest plasmon is taken as the first energy at which ε₁ rises through zero with an ε₂ under 2, or under 5 if that zero is sharp. The strongest peak of energy loss can lie far higher. Over 8 eV ε₁ often grazes zero, so the plasmon can be many eV wide, and another zero could have counted. Its energy hasn't been tested against measurement."], "structure": {"cell": {"a": 5.72, "c": 5.584}, "sites": [["Ba", "1a", 0, 0, 0], ["Rh", "6i", 0.5, 0, 0.2537], ["B", "2c", "1/3", "2/3", 0], ["B", "2d", "1/3", "2/3", 0.5]], "relaxed_in": "r²SCAN", "starting_structure": "a calculated one, made by putting other elements into a structure from the Materials Project or the Crystallography Open Database and relaxing it with the learned potential PET-OMat"}, "values": {"unscreened_plasma_energy_of_free_electrons_eV": 4.37, "least_unscreened_plasma_energy_over_polarisations_eV": 3.49, "polarisation_of_plasmon_and_onset": "along c", "lowest_plasmon_eV": 15.03, "interband_onset_eV": null, "reflectance_percent": {"450 nm": 41, "550 nm": 49, "633 nm": 54, "650 nm": 55}, "permittivity_at_633_nm": {"ε1": -1.8, "ε2": 17}, "interband_ε2": {"0.5 eV": 13, "0.75 eV": 15, "1 eV": 18, "1.25 eV": 22, "1.5 eV": 25, "2 eV": 16, "3 eV": 9.5, "5 eV": 7.9}, "plasmonic_quality_−ε1/ε2_at_633_nm": 0.11, "colour_CIELAB": {"L*": 76, "a*": 2, "b*": 9, "C*": 9}, "sunlight_absorbed_by_an_opaque_piece_percent": 47, "daylight_through_a_10_nm_film_percent": 32, "width_of_hyperbolic_range_eV": 0.0, "absorption_of_a_small_sphere_in_water_um2_per_um3": {"400 to 700 nm": 20, "700 to 1350 nm": 6.0}, "mean_interband_ε2_from_800_to_2500_nm": 19}, "ground_state": {"method": "r²SCAN", "program": "dft", "energy_above_hull_meV_per_atom": 56, "magnetic_order": "none"}, "notes_on_the_results": {"notes": ["The free electrons' plasma energy is 4.37 eV (3.5 across c and 5.7 along c). The plasmon is given for light polarised along c, where the crystal conducts best. That polarisation's ε₁ first rises through zero at 1.33 eV, but with an ε₂ of 14 that is too damped to count as a plasmon. The lowest zero that is sharp, or has little loss, is the plasmon at 15.03 eV.", "Up to 8 eV, the mean ε₂ of the transitions between bands has local peaks of 25 at 1.5 eV, 9.7 at 4.2 eV and 6.6 at 7.3 eV. For light polarised along c, the ε₂ of the transitions between bands is already over 1 at 0.3 eV, the lowest energy that is looked at, so no onset is given. A clear window, in which it stays under 1 just above the plasmon, is looked for only where the plasmon lies under 5 eV.", "At 633 nm, by axis, ε is −4.7 + 16i across c and 3.9 + 18i along c. Depending on the polarisation, it reflects 57% across c and 48% along c, a contrast of 9 points.", "Between 0.5 and 5 eV, a small sphere of it in water absorbs with its most prominent peak at 3.56 eV, where its cross-section for each volume is 36 μm² per μm³ and ε is 1.1 + 6.8i for the polarisation that absorbs most. By 5 eV that cross-section has risen further, to 49. The sphere's plasmon needs ε₁ near −3.5 and a small ε₂.", "From 0.64 eV to 1.33 eV, ε₁ is negative for one polarisation and positive for another, and that is the widest of several such stretches. But to count as hyperbolic it has to be larger in size than ε₂ in both, and no such range is 0.05 eV wide. Within that stretch it comes nearest at 1.11 eV, where ε is 13 + 24i across c and −6.8 + 12i along c."]}, "run_times": {"this_property": ["r²SCAN single point with independent-particle optics (11 atoms, 8×8×8 k-mesh, 147 bands, k·p interpolation between the k-points): 96 s on 4 vCPUs (AMD EPYC)."]}}